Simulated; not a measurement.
{"fragment": "Mo(acac)3", "formula": "MoC15H21O6", "covered_by": "B*, 42 in the cell, or 24.0 a nm²", "abbreviations": {"acac": "acetylacetonate, C5H7O2"}, "face": "Mo(110)", "about": "Part of a network of reactions for the thermal atomic layer deposition of Mo on itself. The slab was cut from the crystal at rev-vdW-DF2's lattice (a = 3.149 Å), and is 6.7 Å thick, with its lowest 50% of atoms held. In rev-vdW-DF2's tests of this slab with Cl, CO and an adatom, a finer k-mesh than the energies' moved an energy of adsorption by up to 0.03 eV (1.5%), a wider cell (where the site was the same) by 0.02 eV (0.8%), and more held layers by 0.02 eV (0.9%), where the percentages are of those energies' mean size. ", "method": "Plane-wave PAW DFT in our DFT code. rev-vdW-DF2 made the structures and vibrations, from starts that learned potentials proposed, and r²SCAN+rVV10, optB88-vdW and RPBE are single points on those structures. optB88-vdW is close kin to rev-vdW-DF2, so their agreement shows little. RPBE has no dispersion, so it binds large fragments too weakly, to the slab and to each other. A star marks what is adsorbed. Energies are electronic, with no zero-point energy unless they say so. PET-MAD ran with D3 dispersion. The slab is Mo100, with its lowest 50 atoms held, in a cell of 1.75 nm² by 30 Å, with a dipole correction. Its k-mesh is 2×2 shifted for structures and 3×3 for energies, which are extrapolated from a Gaussian smearing of 0.2 eV. Each energy had a search for lower electronic states. rev-vdW-DF2's also tested for a magnet, and the other methods have spin only where it found one. In a bond or a structure the slab's atoms are marked (s) and the layer's (l), and z is from the slab's highest atom under the layer alone. Atoms count as bonded within 1.22 times the sum of their covalent radii plus 0.1 Å, and hollows of different stacking aren't told apart. Wavenumbers are with the slab held still, so by the reduced mass the stretch of a bond to one of its atoms is too low, by up to about half where that atom is much the lighter. The layer is held still too, so the stretch of a heavy atom's bond to one of its light atoms can be several times too low. The layer serves as the surface. Its atoms stay near their places in the lowest arrangement found in which all touch the slab, and none of the slab's moves by over about 1.8 Å. Each energy is taken against that layer alone. Whatever the equation names is added to the whole layer. Whether such a layer would form, or last at a process's temperature, isn't tested here.", "the_layer_alone_in_rev-vdW-DF2": {"copies_by_their_bonds": {"B to 3 Mo": 34, "B to 4 Mo": 5, "B to 1 Mo": 3}, "contacts_of_bonding_length_between_copies": {"B–B": 69}}, "known_errors": ["Against 9 binding energies of H, O and small molecules on Ru, Rh and Ir, derived from measurements, the mean absolute error was 0.33 eV (29% of the mean size) in rev-vdW-DF2, 0.49 (43%) in r²SCAN+rVV10, 0.33 (29%) in optB88-vdW and 0.29 (25%) in RPBE. In rev-vdW-DF2, all of them were too strong. RPBE's error is mostly that of NH₃ and two alkanes, which it binds too weakly or not at all. In rev-vdW-DF2, 7 differences between them of over 0.2 eV (0.61 on average) were 25% off, and 100% had the right sign. So rev-vdW-DF2 missed our pass mark (0.2 eV and 25%, with differences under 50% off and 85% right in sign). Trends between faces are barely tested. No measured case had a halogen, a precursor or a large ligand, or was on Mo or a compound.", "In all 26 whole reactions that were checked against tabulated enthalpies (of metal halides, carbonyls and RuO₄), all four methods put the way from the gaseous precursor to the film too far uphill, by a mean 1.6 to 1.9 eV a molecule (47% to 57% of the mean size). Their spread doesn't show this error, and how it's shared among the steps is unknown.", "That check is of clean faces. Among spectators only two values were checked, water's binding among O on Ru and CO's barrier to burning among O on Rh (with 0.44 of a layer, against the measured 0.5), and the mean absolute error was 0.18 eV (20% of the mean size) in rev-vdW-DF2, 0.33 (37%) in r²SCAN+rVV10, 0.18 (21%) in optB88-vdW and 0.27 (30%) in RPBE. These are too few for a pass.", "A lower arrangement may exist. A fragment that is no step's reactant has seldom had such a start.", "Of 161 random states and tops on covered faces, a search twice as long from another seed found one lower by over 0.1 eV for 29 (18%), by 1.12 eV at most, and only a higher one for 25. It found one for 1 of the 2 that had none.", "In 14 random cases with no spin in the narrower cells, VASP's r²SCAN+rVV10 gave the saddles' heights over their two ends within 0.008 eV of this program's on average (1.0% of their mean size), and 0.04 eV at worst."], "search": "The learned potential PET-MAD relaxed 112 starts, and then 96 changes to the lowest. The starts brought the free molecule down onto the layer, so a lower form may lie behind a barrier. Another learned potential relaxed the lowest again, with more starts. DFT relaxed 5 of the proposed structures. The given state is from one that was taken from the path of a step.", "reaction": "Mo(acac)3(g) → Mo(acac)3*", "its_energy_eV": {"covered": {"rev-vdW-DF2": -2.24, "r²SCAN+rVV10": -1.91, "optB88-vdW": -2.31, "RPBE": 0.49, "range": "2.80 eV, 161% of their mean size (0.40 eV without RPBE)", "signs": "differ, but only by RPBE's"}, "clean": {"rev-vdW-DF2": -6.83, "r²SCAN+rVV10": -7.29, "optB88-vdW": -6.5, "RPBE": -1.99}}, "rise_from_the_clean_face_eV": {"rev-vdW-DF2": 4.59, "r²SCAN+rVV10": 5.38, "optB88-vdW": 4.19, "RPBE": 2.48, "range": "2.90 eV, 70% of their mean size (1.19 eV without RPBE)", "signs": "agree"}, "in_rev-vdW-DF2": {"bonded": "C to 1 B (×3)", "bonded_on_the_clean_face": "Mo to 4 Mo; H to 1 Mo (×3); C to 2 Mo; O to 1 Mo (×5); C to 1 Mo (×5); C to 3 Mo (×2)", "bonds_to_the_slab_Å": {"C8–B(l)": [1.67], "C10–B(l)": [1.66], "C38–B(l)": [1.64]}, "own_bonds_Å": {"C2–C6": 1.5, "Mo1–O7": 2.12, "C6–O7": 1.26, "C6–C8": 1.47, "C8–C10": 1.55, "C10–C11": 1.53, "Mo1–O15": 1.84, "C10–O15": 1.43, "C16–C20": 1.5, "Mo1–O21": 2.09, "C20–O21": 1.28, "C20–C22": 1.41, "C22–C24": 1.39, "C24–C25": 1.5, "Mo1–O29": 2.04, "C24–O29": 1.29, "C30–C34": 1.5, "Mo1–O35": 1.91, "C34–O35": 1.36, "C34–C36": 1.35, "C36–C38": 1.49, "C38–C39": 1.53, "Mo1–O43": 1.86, "C38–O43": 1.43}, "bader_charge_e": -0.92, "bader_charges_e": {"Mo1": 2.46, "C2": -0.0, "C6": 0.82, "O7": -1.14, "C8": -0.45, "C10": 0.03, "C11": 0.02, "O15": -0.98, "C16": 0.02, "C20": 0.77, "O21": -1.14, "C22": -0.04, "C24": 0.72, "C25": 0.02, "O29": -1.12, "C30": 0.04, "C34": 0.52, "O35": -1.05, "C36": -0.04, "C38": 0.0, "C39": 0.03, "O43": -0.97}, "work_function_eV": {"the_layer_alone": 5.47, "with_it": 3.78}, "moment_of_the_cell_μB": 0.97, "structure_Å": "Mo1 0.00 0.00 5.35; C2 1.57 -3.97 4.12; H3 1.57 -4.48 3.14; H4 2.59 -3.68 4.40; H5 1.18 -4.67 4.87; C6 0.68 -2.76 4.11; O7 0.82 -1.93 5.04; C8 -0.35 -2.67 3.07; H9 -0.81 -3.68 3.01; C10 -1.48 -1.62 3.19; C11 -2.69 -2.12 3.97; H12 -3.07 -3.06 3.56; H13 -2.40 -2.30 5.02; H14 -3.50 -1.37 3.95; O15 -1.01 -0.46 3.88; C16 -2.80 -1.77 8.28; H17 -2.75 -2.13 9.32; H18 -3.11 -2.60 7.63; H19 -3.58 -1.00 8.19; C20 -1.49 -1.22 7.80; O21 -1.48 -0.77 6.60; C22 -0.35 -1.21 8.63; H23 -0.44 -1.63 9.63; C24 0.86 -0.64 8.24; C25 2.03 -0.58 9.18; H26 2.35 0.46 9.30; H27 2.88 -1.12 8.73; H28 1.80 -1.01 10.16; O29 1.07 -0.11 7.08; C30 -1.25 4.07 5.37; H31 -0.86 5.01 4.98; H32 -2.21 3.85 4.88; H33 -1.45 4.17 6.45; C34 -0.29 2.95 5.11; O35 -0.71 1.75 5.61; C36 0.87 3.08 4.43; H37 1.13 4.08 4.09; C38 1.82 2.00 4.01; C39 3.26 2.35 4.41; H40 3.33 2.44 5.51; H41 3.95 1.57 4.06; H42 3.56 3.31 3.96; O43 1.53 0.71 4.56; B(l) 0.10 -2.37 1.49; B(l) -1.67 -1.27 1.58; B(l) 1.68 1.83 2.39"}, "notes": ["Mo(acac)3* is bound differently on the clean face (Mo to 4 Mo; H to 1 Mo (×3); C to 2 Mo; O to 1 Mo (×5); C to 1 Mo (×5); C to 3 Mo (×2)), so the two faces' values are of unlike states."], "run_times": ["a search for a fragment's layers with the learned potential PET-MAD (142 atoms): 2,885 s on 16 vCPUs (AMD EPYC).", "anneals by molecular dynamics, and relaxations with a learned potential, and not DFT (142 atoms): 61 s on one shared H100.", "relaxations with a learned potential, and not DFT, 2 runs (142 to 185 atoms): 2 to 80 s each on one shared H100.", "rev-vdW-DF2 relaxation of a slab in our DFT code, 9 runs (142 to 185 atoms): 243 to 6,109 s each on 16 vCPUs (AMD EPYC, Intel Xeon).", "rev-vdW-DF2 single point on a slab in our DFT code, with a search for lower electronic states, 2 runs (142 atoms): 94 to 507 s each on 16 vCPUs (AMD EPYC).", "a search for a fragment's poses with the learned potential PET-MAD (185 atoms): 3,116 s on 16 vCPUs (Intel Xeon).", "a run of our DFT code that needed more memory (142 atoms): 271 s on 16 vCPUs (AMD EPYC).", "rev-vdW-DF2 single point on a slab in our DFT code, with a search for lower electronic states, 2 runs (142 to 185 atoms): 409 to 1,653 s each on 32 vCPUs (AMD EPYC, Intel Xeon).", "r²SCAN+rVV10 single point on a slab in our DFT code, with a search for lower electronic states (142 atoms): 440 s on 16 vCPUs (AMD EPYC).", "optB88-vdW single point on a slab in our DFT code, with a search for lower electronic states (142 atoms): 183 s on 16 vCPUs (AMD EPYC).", "RPBE single point on a slab in our DFT code, with a search for lower electronic states (142 atoms): 192 s on 16 vCPUs (AMD EPYC).", "rev-vdW-DF2 force constants of an adsorbate by finite differences in our DFT code, 8 runs (185 atoms): 3,457 to 5,756 s each on 16 vCPUs (AMD EPYC, Intel Xeon).", "r²SCAN+rVV10 single point on a slab in our DFT code, with a search for lower electronic states (185 atoms): 2,335 s on 32 vCPUs (Intel Xeon).", "optB88-vdW single point on a slab in our DFT code, with a search for lower electronic states (185 atoms): 1,569 s on 32 vCPUs (Intel Xeon).", "RPBE single point on a slab in our DFT code, with a search for lower electronic states (185 atoms): 1,193 s on 32 vCPUs (Intel Xeon)."]}